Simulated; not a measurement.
{"formula": "Cr4RuIr3", "space_group": "I4/mmm", "property": "magnetic ground state among collinear orders", "method": {"name": "r²SCAN", "program": "dft", "known_error": "On metals of V to Ni other than oxides and halides in our tests, it told rightly whether a magnet has a net moment or is an antiferromagnet in 82 of 96, made strong magnets' net moments 14% too large on average, and gave moments to 13 of 22 that have no magnetic order. Its competing phases and elements may have used any of our builds. Put on one zero, their energies agreed within 0.13 meV per atom in nine of ten, but about one magnetic run in fifty ended in another state."}, "notes": ["The moments are spins alone, and a site's is that within a sphere whose radius is about 0.4 of its atom's shortest bond.", "The values with spin–orbit coupling rest on a further run, with no atom moved and the spins started along c. All the others leave it out.", "r²SCAN puts the magnetic metals Cr, Fe and Co too low in energy beside many of their compounds, so one that has been made can seem unstable, most of all where that element is among its competing phases.", "Plain r²SCAN's moments in the antiferromagnetic metals that we tested were about right where the measured ones are large, but 1 to 2 μB too high where those are about 2 μB or less. Plain r²SCAN also gives moments, small or large, to many metals that have no magnetic order.", "r²SCAN's large moments on Cr made several metals' volumes over 5% too large in our tests."], "caution": "Some of these results are doubtful; see the notes after them.", "structure": {"cell": {"a": 3.827, "c": 14.81}, "sites": [["Cr", "8g", 0, 0.5, 0.1249], ["Ru", "2a", 0, 0, 0], ["Ir", "2b", 0, 0, 0.5], ["Ir", "4e", 0, 0, 0.2497]], "relaxed_in": "r²SCAN", "starting_structure": "a calculated one from the Alexandria database"}, "values": {"magnetic_order": "antiferromagnetic", "kind_of_order_is_decided_in_this_method": true, "net_moment_μB_per_formula_unit": 0.0, "site_moments_μB": {"Cr": [2.63, -2.63]}, "with_spin_orbit": {"sizes_of_spin_moments_μB": {"Cr": 2.61}}, "without_it_on_the_same_k_points": {"sizes_of_spin_moments_μB": {"Cr": 2.63}}, "list_of_orders": [{"order": "the ground state's order (spins opposed in all of the Cr–Cr pairs at 2.71 Å and none at 3.70 Å)", "energy_meV_per_magnetic_atom": -211}, {"order": "spins opposed in all of the Cr–Cr pairs at 2.71 Å and half at 3.70 Å", "energy_meV_per_magnetic_atom": -204}, {"order": "spins opposed in half of the Cr–Cr pairs at 2.71 Å and half at 3.70 Å", "energy_meV_per_magnetic_atom": -92}, {"order": "spins opposed in all of the Cr–Ru pairs at 2.66 Å, none of the Cr–Cr pairs at 2.71 Å and half at 3.70 Å (0.9 μB on Ru)", "energy_meV_per_magnetic_atom": -2.1}, {"order": "parallel spins on Cr with Ru opposed (0.8 μB on Ru)", "energy_meV_per_magnetic_atom": 0}]}, "ground_state": {"method": "r²SCAN", "program": "dft", "energy_above_hull_meV_per_atom": 53}, "notes_on_the_results": {"notes": ["By their coarse meshes of k-points, the list's energies can be several meV off.", "Spins are opposed in all of the Cr–Cr pairs at 2.71 Å and in none at 3.70 Å. The spins form alternating (100) layers, 1.9 Å apart.", "This is the lowest state found from 22 collinear starts. The list's distances and energies, per Cr, are from rougher runs with fewer k-points, on one structure close to the final one. With the two compared states relaxed and with the full k-points, this state lies 162 meV per Cr below the state whose large Cr spins are parallel. The list leaves out further states, from −172 up."]}}